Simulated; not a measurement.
{"property": "adsorption energy", "adsorbate": "F", "adsorbate_name": "fluorine atom", "adsorbate_formula": "F", "surface": "bare tetragonal SrTiO₃(001), SrO-ended", "series": ["Adsorption of single atoms on bare tetragonal SrTiO₃(001), SrO-ended, changing the element", "Adsorption of the radicals CH3, NH2, OH and F on bare tetragonal SrTiO₃(001), SrO-ended, changing the element", "Adsorption of F on bare TiO₂ and SrTiO₃, changing the form and face"], "definition": "The energy of the slab with one adsorbate, less those of the relaxed clean slab and the free adsorbate, so that a negative one means binding. It has no zero-point, thermal or spin–orbit term.", "method": "Plane-wave PAW DFT, with a dipole correction and Gaussian smearing of 0.01 eV, extrapolated to none. r²SCAN+rVV10 relaxed the slabs at a cutoff of 570 eV with a shifted 2×2 mesh. rev-vdW-DF2, RPBE-D3, HSE06-D3 and ωB97M-V are self-consistent single points on those structures, at 510 eV (570 for ωB97M-V). D3 is the dftd3 library's, with zero damping for RPBE and Becke–Johnson damping for HSE06. The free adsorbate is in a box, at Γ. The DFT code's cutoffs are the middle of a smooth edge, and its single points have its search for lower electronic states. Its runs with the adsorbate are spin-polarised, with the total moment held.", "slab": "The slab was cut from the bulk crystal, with 5 planes, of which the lowest 2 are held. Its back is bare and relaxed. Its cell has 24 Sr, 56 O and 16 Ti, and one adsorbate on one side, which is 0.83 per nm².", "search": "The learned potential PET-MAD with D3 proposed poses from 64 starts and 8 further moves. DFT took a few steps in 3 trials, and went on to relax 3. The search didn't look for reactions with the surface or for sites beneath it, which may lie lower. Starts were put in contact, so a barrier may lie between the gas and a structure here.", "known_errors": "Against 25 measured energies of small molecules on bare MgO, TiO₂ and ZnO, r²SCAN+rVV10 passed our check. It missed them by 0.12 eV on average (20% of their mean), always binding too strongly, and changes between like cases by 0.08 eV (23%). The other methods' errors in the energies were 9% in rev-vdW-DF2, 17% in RPBE-D3, 24% in HSE06-D3 and 19% in ωB97M-V. None of those adsorbates had F, so this case counts as unchecked. In 76 adsorptions of molecules on silicon and, less often, its oxide and nitride, mostly weak ones, the mean differences from our values corrected to CCSD(T) were 8% (0.05 eV) for r²SCAN+rVV10, 10% for rev-vdW-DF2, 12% for ωB97M-V, 15% for RPBE-D3 and 17% for HSE06-D3. In 70 random cases, two searches that were at least as thorough as this one differed by over 0.05 eV in five (by up to 1.2 eV, or about 50%), and in a sixth only one of them found a minimum with the molecule whole. So a lower structure is missed in a few per cent or more. In 25 cases, 1.3 to 2 times the area moved the energy by 0.02 eV on average (1%), and 0.19 at most. In 27 cases on nine crystalline faces, a slab half as thick again moved it by 0.01 eV on average (1%) and 0.08 at most, but on rutile TiO₂(110) the thickness moved it by up to 0.3 eV (12%).", "notes": ["This slab is the plain cut of the crystal's low-temperature form, and leaves out any reconstruction of the real face."], "adsorption_energy_eV": {"r²SCAN+rVV10": -3.26, "rev-vdW-DF2": -3.4, "RPBE-D3": -3.25, "HSE06-D3": -2.98, "ωB97M-V": -2.96}, "the_same_from_half_of_F2_eV": {"r²SCAN+rVV10": -2.39, "rev-vdW-DF2": -2.23, "RPBE-D3": -2.27, "HSE06-D3": -2.2, "ωB97M-V": -2.14}, "in_r²SCAN+rVV10": {"geometry": {"about": "A bond here is a distance within 0.4 Å of the sum of two covalent radii, or 0.3 Å with H.", "binding": "It is bonded to 2 Sr of the surface.", "bonds_to_the_surface": {"adsorbate F to surface Sr (which had bonds to 8 O)": {"ang": [2.38, 2.39], "bond_index_ICOBI": [0.13, 0.13]}}, "height_of_its_lowest_F_over_the_outermost_O_and_Sr_ang": 1.46, "largest_move_in_the_slab_but_for_H_ang": {"O": 0.49}, "shortest_distance_to_its_periodic_images_ang": 11.0}, "parts_of_the_energy_eV": {"straining_the_slab": 1.28, "joining_the_two_in_those_shapes": -4.54}, "rVV10's_term_within_the_whole_eV": -0.03, "bader_charges_e": {"net_on_the_adsorbate's_atoms": -0.83, "at_its_closest_bonds_before_and_after": {"surface Sr (which had bonds to 8 O)": [1.61, 1.65]}}, "shift_of_the_vacuum_level_on_adsorption_eV": 0.56, "moments_muB": {"free_adsorbate": 1.0, "clean_slab": 0.0, "slab_with_the_adsorbate": 1.0, "of_which_on_the_adsorbate_by_hirshfeld": 0.07, "largest_on_an_atom_of_the_slab": {"O": 0.7}}, "vibrations": {"about": "Harmonic and unscaled. The slab is fixed but for atoms bonded to the adsorbate (unless 6.5 or more times as heavy as their partner), so some modes are partly the slab's. The zero-point change is with all of it fixed. The adsorbed list has only modes with over 12% of their kinetic energy on the adsorbate. Modes against the surface are rough, and those under 100 cm⁻¹ aren't listed.", "adsorbed_per_cm": [271], "change_of_zero_point_energy_on_adsorption_eV": 0.04}, "other_relaxed_structures": [{"binding": "It is bonded to 1 Sr of the surface.", "closest_bonds": ["adsorbate F to surface Sr (which had bonds to 8 O), 2.18 Å"], "energy_from_the_same_zero_eV": -2.58}], "structure": {"about": "In Å, from the slab's nearest atom, with z along the outward normal.", "cell_ang": [[11.005, 0.0, 0.0], [0.0, 11.005, 0.0], [0.0, 0.0, 25.0]], "adsorbate": ["F -1.08 1.59 1.41"], "nearest_atoms_of_the_slab": ["Sr 0.00 0.00 0.00", "Sr -2.68 2.66 0.01", "O 0.44 3.02 0.01", "O -2.84 -0.24 -0.03", "O -1.35 1.43 -1.73", "Ti 0.07 2.69 -2.01", "Ti -2.68 -0.07 -1.87", "O 1.35 1.22 -1.90", "O -1.21 4.14 -1.92", "Sr 0.08 5.52 -0.14"]}}, "orbital_levels_from_the_vacuum_eV": {"about": "A thin slab's edges differ from a thick crystal's, and may be those of either face. An empty level within 1.2 eV of the vacuum is left out.", "r²SCAN+rVV10": {"clean_slab_over_the_whole_zone": {"highest_filled": -4.12, "lowest_empty": -1.72}, "free_adsorbate": {"highest_filled": -10.74, "lowest_empty": -8.07}, "clean_slab_on_the_mesh": {"highest_filled": -4.13, "lowest_empty": -1.39}, "with_the_adsorbate_on_the_mesh": {"highest_filled": -4.67, "lowest_empty": -3.42, "shares_of_those_on_the_adsorbate": [0.0, 0.07]}}, "HSE06": {"clean_slab_over_the_whole_zone": {"highest_filled": -4.76, "lowest_empty": -1.23}, "free_adsorbate": {"highest_filled": -12.13, "lowest_empty": -7.11}, "with_the_adsorbate_on_the_mesh": {"highest_filled": -5.31, "lowest_empty": -2.85, "shares_of_those_on_the_adsorbate": [0.0, 0.06]}}}, "runs_below": "They are those on the slab with its adsorbate, and any that ran out of memory. The references' had like inputs, and are left out with their warnings. The first steps were stopped after six on purpose, which the DFT code can call a failure.", "run_times": ["search for poses with the learned potential PET-MAD-S 1.6.0 and D3 (97 atoms): 818 s on 16 vCPUs (AMD EPYC).", "r²SCAN+rVV10 first steps from several poses in the DFT code (97 atoms): 1,146 s on 8 vCPUs (AMD EPYC).", "r²SCAN+rVV10 relaxation, 3 runs (97 atoms): 227 to 1,749 s each on 8 vCPUs (AMD EPYC, Intel Xeon).", "run in the DFT code that needed more memory: 621 s on 8 vCPUs (AMD EPYC).", "r²SCAN+rVV10 forces at displaced structures, for vibrations, in the DFT code (97 atoms): 1,058 s on 16 vCPUs (AMD EPYC).", "r²SCAN+rVV10 single point, 2 runs (97 atoms): 263 to 465 s each on 16 vCPUs (AMD EPYC).", "rev-vdW-DF2 and RPBE single points (97 atoms): 262 s on 16 vCPUs (AMD EPYC).", "HSE06 single point (97 atoms): 42 s on one H200.", "ωB97M-V single point (97 atoms): 123 s on one H200."]}